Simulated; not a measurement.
{"formula": "KGdBeS3", "space_group": "Cmcm", "property": "relaxed structure and formation energy", "method": {"name": "r²SCAN", "program": "dft", "known_error": "On compounds other than oxides and halides in our tests, it missed measured formation enthalpies by 0.06 eV per atom and volumes by 1.6% on average. Its competing phases and elements may have used any of our builds. Put on one zero, their energies agreed within 0.13 meV per atom in nine of ten, but about one magnetic run in fifty ended in another state."}, "notes": ["A learned potential took the relaxation's first steps, and DFT finished it. No distortion of lower symmetry was looked for, except any that an order of spins or orbitals brings, so the crystal may be unstable against one.", "The hull is built from a list of measured and predicted phases of these elements, in the same method. Most of those were relaxed by a learned potential and then loosely by DFT, which in a few left the potential's cell as it was.", "A label such as S1 counts that element's sites, in the structure's order.", "Our list of phases has no other structure of this formula, so none was compared.", "Its gap is called direct or indirect in the zone of the magnetic cell, which is twice as large as the crystal's primitive cell and folds its bands.", "The gap in r²SCAN is typically 20 to 30% too narrow, by our tests.", "r²SCAN can choose the wrong magnetic order, or give one to a crystal that really has none."], "values": {"formation_energy_eV_per_atom": -1.769, "energy_above_hull_meV_per_atom": 69, "cohesive_energy_eV_per_atom": 4.69, "band_gap_eV": 3.01, "gap_is_direct": false, "least_direct_gap_eV": 3.1, "density_g_per_cm3": 3.48, "volume_Å3_per_atom": 24.0, "magnetic_order": "antiferromagnetic", "kind_of_order_is_decided_in_this_method": true, "net_moment_μB_per_formula_unit": 0.0, "dimensions_of_bonding": 3, "is_polar": false, "nearest_neighbours_Å": {"Be–S": 2.07, "Gd–S": 2.74, "K–S": 3.25}, "neighbours": {"K": "8 S (4 at 3.25, 2 at 3.27 and 2 at 3.90 Å), 2 Be at 3.61 Å and 2 K at 3.91 Å [1 more S at 4.36 Å]", "Gd": "6 S at 2.74 Å [GdS₆ octahedron, angles 82 to 98°]", "Be": "4 S (2 at 2.07 and 2 at 2.36 Å, the nearest two 115° apart) [BeS₄ tetrahedron, uneven bonds, angles 108 to 115°]", "S1": "2 Be at 2.36 Å (112° apart), 2 Gd at 2.74 Å and 2 K at 3.27 Å", "S2": "1 Be at 2.07 Å, 2 Gd at 2.74 Å and 3 K (2 at 3.25 and 1 at 3.90 Å)"}, "shortest_distances_of_other_pairs_Å": {"Gd–Be": 3.34, "Gd–Gd": 3.91, "Be–Be": 3.91}, "lowest_mixture_of_other_formulas": [{"formula": "KGdS2", "space_group": "R-3m", "share_of_atoms": 0.667, "formation_energy_eV_per_atom": -2.147, "structure_is_from": "the Materials Project"}, {"formula": "BeS", "space_group": "F-43m", "share_of_atoms": 0.333, "formation_energy_eV_per_atom": -1.222, "structure_is_from": "the Materials Project"}], "energy_above_that_mixture_meV_per_atom": 69}, "structure": {"cell": {"a": 3.91, "b": 13.952, "c": 10.56}, "sites": [["K", "4c", 0, 0.2588, 0.25], ["Gd", "4a", 0, 0, 0], ["Be", "4c", 0, 0.5417, 0.25], ["S", "4c", 0, 0.9464, 0.25], ["S", "8f", 0, 0.3785, 0.5843]], "relaxed_in": "r²SCAN", "before_relaxation": {"source": "a calculated one from the Open Quantum Materials Database", "space_group": "Cmcm", "cell": {"a": 3.89, "b": 14.196, "c": 10.561}, "sites": [["K", "4c", 0, 0.2559, 0.25], ["Gd", "4a", 0, 0, 0], ["Be", "4c", 0, 0.5384, 0.25], ["S", "4c", 0, 0.9456, 0.25], ["S", "8f", 0, 0.3807, 0.5854]]}}, "notes_on_the_results": {"notes": ["Through its 6 S, Gd shares edges with 2 Gd and 4 Be, and corners with 2 Gd (Gd–S–Gd 148°). Through its 4 S, Be shares edges with 4 Gd, and corners with 2 Be (Be–S–Be 112°). That count leaves out K.", "The formation energy is relative to bcc K, ferromagnetic hcp Gd, hcp Be and orthorhombic S₈."]}, "run_times": {"relaxation_and_ground_state": ["The learned potential PET-OMat, first guess at the structure, which DFT may not use (12 atoms): 10 s on 4 vCPUs (Intel Xeon).", "r²SCAN single point, 12 runs (spin-polarised): from 16 s (12 atoms, 24 k-points, light settings) to 54 s (24 atoms, 12 k-points, light settings) on 4 vCPUs (Intel Xeon), summing to 6.7 min.", "r²SCAN single point, 3 runs (spin-polarised): from 13 s (12 atoms, 144 k-points) to 31 s (24 atoms, 72 k-points) on 16 vCPUs (Intel Xeon), summing to 58 s.", "r²SCAN relaxation (12 atoms, 48 k-points, spin-polarised, 5 steps): 17 s on 16 vCPUs (Intel Xeon).", "r²SCAN single point with band energies, 3 runs (24 atoms, 72 k-points, spin-polarised): from 32 s (bands at 22 k-points) to 67 s (bands at 69 k-points) on 16 vCPUs (Intel Xeon), summing to 2.3 min.", "Together these used 85 vCPU-minutes."]}}